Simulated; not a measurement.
{"formula": "K3Bi2MnSe6", "space_group": "C2/m", "property": "band gap", "method": {"name": "HSE06, without phonons or spin–orbit coupling", "program": "dft", "known_error": "In our tests on 44 magnetic insulators of 3d metals, HSE06 missed the measured gap, mostly an edge of absorption, by 0.7 eV on average, and was usually too wide."}, "notes": ["Spin–orbit coupling, which is left out, may narrow or close this gap.", "In our tests on 266 insulators with bismuth, it took 0.45 eV off the gap in the median, and up to 1.7.", "HSE06 can hold up moments and open a false gap in a compound that is really a metal, as many with one d electron or a mixed valence are.", "HSE06 with spin–orbit coupling isn't set up here for magnets.", "Coordinates of k are in the reciprocal axes of the conventional cell.", "The remaining notes are on the crystal's structure and ground state.", "r²SCAN+rVV10 can give a metal moments that are too large, or that the real one lacks, and can choose the wrong order."], "caution": "The crystal's structure or ground state is in some doubt; see the notes after the results.", "structure": {"cell": {"a": 7.139, "b": 12.537, "c": 7.92, "beta": 107.55}, "sites": [["K", "2a", 0, 0, 0], ["K", "4g", 0, 0.3263, 0], ["Bi", "4h", 0, 0.1693, 0.5], ["Mn", "2d", 0, 0.5, 0.5], ["Se", "4i", 0.2729, 0, 0.697], ["Se", "8j", 0.2238, 0.345, 0.707]], "relaxed_in": "r²SCAN+rVV10", "starting_structure": "a calculated one from the Alexandria database"}, "values": {"band_gap_eV": 0.33, "gap_type": "direct", "valence_top_at": "zone-boundary point k = (0, 1, 0)", "conduction_bottom_at": "zone-boundary point k = (0, 1, 0)", "least_direct_gap_eV": 0.33, "band_gap_with_spin_orbit_eV": null}, "ground_state": {"method": "r²SCAN+rVV10", "program": "dft", "energy_above_hull_meV_per_atom": 52, "band_gap_eV": 0.0, "band_gap_with_spin_orbit_eV": 0.0, "magnetic_order": "ferromagnetic", "kind_of_order_is_decided_in_this_method": false}, "notes_on_the_results": {"notes": ["Both edges belong to the majority spin.", "The valence bands are as high at the zone-boundary point k = (0.5, 0.5, 0), to within 0.01 eV.", "The remaining notes are on the crystal's structure and ground state.", "The magnetic order is undecided, since the lowest states are too close to rank with confidence.", "The ground state's bands, in r²SCAN+rVV10, touch or overlap only slightly, and that functional can close a real gap."]}, "run_times": {"this_property": ["HSE06 single point with band energies, 2 runs (12 atoms, 48 k-points, spin-polarised): 45 s (bands at 8 k-points) and 48 s (bands at 5 k-points) on 16 vCPUs (AMD EPYC).", "HSE06 single point with band energies (12 atoms, 48 k-points, bands at 8 k-points, spin-polarised): 43 s on 32 vCPUs (AMD EPYC).", "PBEsol+U single point, 2 runs (12 atoms, 8 k-points, spin-polarised): 5 to 6 s each on 4 vCPUs (AMD EPYC).", "PBEsol+U search for the lowest filling of the orbitals (12 atoms, 8 k-points, spin-polarised, light settings): 7 s on 4 vCPUs (AMD EPYC).", "Together these used 49 vCPU-minutes."]}}